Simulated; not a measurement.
{"property": "adsorption energy", "adsorbate": "O3", "adsorbate_name": "ozone", "adsorbate_formula": "O3", "surface": "TiN(111), with a full layer of F in the places of the next N", "series": ["Adsorption of oxidants on TiN(111), with a full layer of F in the places of the next N, changing the oxidant", "Adsorption of O3 on TiN(111), changing how the surface is ended"], "definition": "The energy of the slab with one adsorbate, less those of the relaxed clean slab and the free adsorbate, so that a negative one means binding. It has no zero-point, thermal or spin–orbit term.", "method": "Plane-wave PAW DFT, with a dipole correction and Gaussian smearing of 0.2 eV, extrapolated to none. r²SCAN+rVV10 relaxed the slabs at a cutoff of 570 eV with a shifted 2×2 mesh, and their energies are single points with a shifted 3×3 mesh. rev-vdW-DF2 and vdW-DF2 each relaxed the lowest structure and its references again, with no search of its own (so a looser form may be lower in it) and with the slab scaled to its own lattice, at 510 eV (570 for vdW-DF2). The free adsorbate is in a box, at Γ with 0.01 eV of smearing. The DFT code's cutoffs are the middle of a smooth edge, and its single points have its search for lower electronic states. The slab's runs have no spin.", "slab": "The slab was cut from the bulk crystal, with 7 atomic layers, of which 4 are Ti. The lowest 3 are held at the bulk's places. A held layer of O covers its back. Its cell has 48 Ti, 36 N, 12 F and 12 O, and one adsorbate on one side, which is 1.08 per nm².", "search": "The learned potential PET-MAD with D3 and another learned potential proposed poses from 208 starts and 24 further moves. DFT took a few steps in 13 trials, and went on to relax 2. The search was for the whole molecule, and didn't look for its reactions, whose products may lie much lower. Starts were put in contact, so a barrier may lie between the gas and a structure here.", "known_errors": "This sort of face wasn't checked against measurements. On others r²SCAN+rVV10 mostly bound small adsorbates too strongly, with mean errors of 23% for atoms, radicals and CO on bare metals, 31% for other molecules there and 41% on bare conducting compounds. Against the RPA on its own structures, on Cu, Ru, Mo and TiN, r²SCAN+rVV10 bound molecules more strongly by 0.42 eV on average (44%, in 38 cases), and atoms and radicals by 0.45 eV (12%, in 17). rev-vdW-DF2 did so by 21% and 13%. In 70 random cases, two searches that were at least as thorough as this one differed by over 0.05 eV in five (by up to 1.2 eV, or about 50%), and in a sixth only one of them found a minimum with the molecule whole. So a lower structure is missed in a few per cent or more. In 25 cases, 1.3 to 2 times the area moved the energy by 0.02 eV on average (1%), and 0.19 at most. On ten metallic faces two more held layers moved CO's and O's energies by 0.06 eV on average (2%), and by 0.13 at most.", "notes": ["The full, ordered layer is an idealised ending."], "adsorption_energy_eV": {"r²SCAN+rVV10": -3.06, "rev-vdW-DF2": -2.23, "vdW-DF2": -2.45}, "agreement": "The 3 functionals agree on the sign. They span 0.83 eV, or 27% of r²SCAN+rVV10's value.", "lower_product_from_another_start": {"about": "So in r²SCAN+rVV10 the whole adsorbate is at best metastable. The barrier to this wasn't calculated and may be high, and other products may lie lower.", "binding": "It is split into O2 (bonded to the surface's Ti) and O (bonded to the surface's Ti). Within the adsorbate 1 O–O bond opened. Within the slab 7 Ti–F bonds opened and 5 Ti–F bonds formed.", "energy_from_the_same_zero_eV": {"r²SCAN+rVV10": -7.81, "rev-vdW-DF2": -6.44, "vdW-DF2": -6.82}}, "in_r²SCAN+rVV10": {"geometry": {"about": "A bond here is a distance within 0.4 Å of the sum of two covalent radii, or 0.3 Å with H.", "binding": "2 of its O are each bonded to 2 Ti of the surface. Within the slab 3 Ti–F bonds opened and 1 Ti–F bond formed.", "bonds_to_the_surface": {"adsorbate O (which had bonds to 1 O) to surface Ti (which had 3 F and 3 N among its neighbours)": {"ang": [2.03, 2.03, 2.09, 2.09], "bond_index_ICOBI": [0.47, 0.47, 0.44, 0.44]}}, "height_of_its_lowest_O_over_the_outermost_F_ang": 0.41, "its_most_changed_bonds_free_and_adsorbed_ang": {"O–O": [[1.257, 1.422], [1.257, 1.422]]}, "largest_move_in_the_slab_but_for_H_ang": {"F": 1.97}, "shortest_distance_to_its_periodic_images_ang": 8.53}, "parts_of_the_energy_eV": {"straining_the_slab": 2.92, "straining_the_adsorbate": 1.46, "joining_the_two_in_those_shapes": -7.44}, "rVV10's_term_within_the_whole_eV": -0.32, "bader_charges_e": {"net_on_the_adsorbate's_atoms": -1.24, "at_its_closest_bonds_before_and_after": {"adsorbate O (which had bonds to 1 O)": [-0.12, -0.62], "surface Ti (which had 3 F and 3 N among its neighbours)": [1.78, 1.81]}}, "dipole_of_the_free_adsorbate_debye": 0.65, "work_function_clean_and_covered_eV": [4.33, 5.16], "d_band_centre_of_the_clean_site_from_the_fermi_level_eV": {"Ti": 0.68}, "vibrations": {"about": "Harmonic and unscaled. The slab is fixed but for atoms bonded to the adsorbate (unless 6.5 or more times as heavy as their partner), so some modes are partly the slab's. The zero-point change is with all of it fixed. The adsorbed list has only modes with over 12% of their kinetic energy on the adsorbate. Modes against the surface are rough, and those under 100 cm⁻¹ aren't listed.", "free_per_cm": [1244, 1152, 749], "adsorbed_per_cm": [914, 730, 659, 462, 460, 415, 368, 325, 256, 256, 228, 219, 211, 162], "change_of_zero_point_energy_on_adsorption_eV": 0.07}, "structure": {"about": "In Å, from the slab's nearest atom, with z along the outward normal.", "cell_ang": [[10.347, 0.0, 0.0], [-5.174, 8.961, 0.0], [0.0, 0.0, 26.0]], "adsorbate": ["O 0.40 1.36 1.45", "O -0.64 1.75 2.35", "O -1.49 2.45 1.45"], "nearest_atoms_of_the_slab": ["Ti 0.00 0.00 0.00", "Ti -2.47 1.43 0.00", "Ti 0.00 2.86 0.04", "F 2.12 -0.03 0.93", "F -3.56 3.25 0.93", "F 1.94 3.22 1.00", "F -0.66 4.71 1.00", "F -1.73 -0.13 1.13", "N 0.94 1.52 -1.23", "N -1.63 3.00 -1.23", "Ti 2.67 1.61 -0.23", "Ti -2.42 4.55 -0.23", "F 0.05 -1.62 1.29", "F -3.90 0.66 1.29", "N -1.60 0.08 -1.36", "Ti -2.46 -1.40 -0.25"]}}, "as_the_other_functionals_relaxed_it": {"rev-vdW-DF2": {"lattice_longer_by_percent": 0.1, "bond_from_its_O_to_Ti_ang": 2.04}, "vdW-DF2": {"lattice_longer_by_percent": 2.5, "bond_from_its_O_to_Ti_ang": 2.07}}, "orbital_levels_from_the_vacuum_eV": {"about": "An empty level within 1.2 eV of the vacuum is left out.", "r²SCAN+rVV10": {"free_adsorbate": {"highest_filled": -8.2, "lowest_empty": -6.0}}}, "runs_below": "They are those on the slab with its adsorbate, and any that ran out of memory. The references' had like inputs, and are left out with their warnings. The first steps were stopped after six on purpose, which the DFT code can call a failure.", "run_times": ["relaxations with a learned potential, and not DFT (111 atoms): 11 s on one shared H100.", "search for poses with the learned potential PET-MAD-S 1.6.0 and D3 (111 atoms): 570 s on 16 vCPUs (Intel Xeon).", "r²SCAN+rVV10 first steps from several poses in the DFT code, 4 runs (111 atoms): 505 to 1,261 s each on 8 vCPUs (AMD EPYC, Intel Xeon).", "r²SCAN+rVV10 relaxation (111 atoms): 126 s on 8 vCPUs (AMD EPYC).", "r²SCAN+rVV10 forces at displaced structures, for vibrations, in the DFT code (111 atoms): 3,341 s on 8 vCPUs (Intel Xeon).", "r²SCAN+rVV10 single point, 2 runs (111 atoms): 963 to 1,569 s each on 8 vCPUs (Intel Xeon).", "rev-vdW-DF2 relaxation, 2 runs (111 atoms): 126 to 156 s each on 8 vCPUs (Intel Xeon).", "rev-vdW-DF2 single point, 2 runs (111 atoms): 88 to 186 s each on 8 vCPUs (AMD EPYC, Intel Xeon).", "vdW-DF2 relaxation, 2 runs (111 atoms): 269 to 294 s each on 8 vCPUs (Intel Xeon).", "vdW-DF2 single point, 2 runs (111 atoms): 124 to 259 s each on 8 vCPUs (AMD EPYC, Intel Xeon)."]}